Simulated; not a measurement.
{"formula": "CdGaON", "space_group": "Pca2_1", "property": "self-trapping of a carrier as a small polaron", "of": {"carrier": "electron"}, "method": {"name": "r²SCAN supercell at one k-point, searched from several distortions in PBEsol, with the carrier's self-interaction avoided by taking its energy from an orbital of the distorted, neutral cell and its forces from a run with a twentieth of it", "program": "VASP 6.6.1, with our DFT code for the permittivities", "known_error": "In 34 cases in oxides and halides, of which only three were free holes, it agreed with measurement on whether a carrier traps itself."}, "notes": ["A starting distortion around a single atom was calculated for Cd and Ga, and for no other element.", "The remaining notes are on the crystal's structure and ground state.", "The gap of an oxide of Zn, Cd, In or tetravalent Sn in r²SCAN is often half the real one."], "values": {"trapping_energy_eV": 0.0}, "structure": {"cell": {"a": 5.803, "b": 6.92, "c": 5.347}, "sites": [["Cd", "4a", 0.0711, 0.1448, 0], ["Ga", "4a", 0.0909, 0.6051, 0.0097], ["O", "4a", 0.0479, 0.1516, 0.4268], ["N", "4a", 0.1042, 0.5937, 0.3694]], "relaxed_in": "r²SCAN", "starting_structure": "a calculated one from the Open Quantum Materials Database"}, "ground_state": {"method": "r²SCAN", "program": "our DFT code", "energy_above_hull_meV_per_atom": 51, "magnetic_order": "none"}, "notes_on_the_results": {"notes": ["The supercell has 64 atoms, and its images lie 10.5 Å apart. In that cell, at one mean-value k-point, away from Γ, VASP relaxed three starting distortions with PBEsol, in which none bound the electron, and then the likeliest of them with r²SCAN. In r²SCAN, at that k-point, the undistorted cell's lowest empty orbital is 36% on N, 27% on Cd, 24% on O and 13% on Ga, counting only what lies within spheres about the atoms, which would miss much of it if it is s-like.", "No self-trapped electron was found. From the likeliest starting structure it spread too far to count as localised in both functionals, even when the forces that it exerts on the atoms were artificially increased. So the trapping energy is given as 0. A large polaron, wider than the cell, isn't ruled out."]}, "run_times": {"this_property": ["Our DFT code, r²SCAN single point (16 atoms, 48 k-points): 13 s on 4 vCPUs (Intel Xeon 6975P-C).", "Our DFT code, r²SCAN DFPT Γ-point phonons, permittivity and Born charges with their ground state (16 atoms, 120 k-points, 1,188-point k-mesh for the density and further k-points of its own for the field's response): 8.2 min on 16 vCPUs (AMD EPYC)."]}}